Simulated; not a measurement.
{"material": "amorphous SiO₂/largely crystalline HfO₂ with an oxide layer of 50% Ag and 50% Sr, at 10.9×10¹⁴ cations/cm²", "family": "thinner and thicker dipole layers between amorphous silica and largely crystalline hafnia", "design": {"dopant": "Ag", "codopant": "Sr", "share": 50, "cations": 12}, "added_cations_1e14_per_cm2": {"Ag": 5.44, "Sr": 5.44}, "method": "Learned potentials made this structure. NEP89 quenched the two films, and PET-MAD relaxed them, and then, with every mass set to 25 u, melted the middle of the stack at 5000 K, held it at 3200 K for 4.5 ps, cooled it to 1400 K in 9 ps and then to 100 K, and relaxed it. r²SCAN at 500 eV (PAW, Γ point, dipole correction) then relaxed it for up to 12 steps, towards 0.12 eV/Å. Atoms tagged 0 stayed where the potentials put them, and those tagged 2 moved as one body. The undoped stacks' and crystalline oxides' values were calculated beforehand in the DFT code, with the same PAW files. A threshold shift is the vacuum step of a blank, which is the same stack with a layer of HfO₂, less this stack's. The blank's layer has as many cations as this one. What HSE06 adds to the blank is taken from a blank with eight. No cell was tested for whether bonds still join the silica to the hafnia.", "check_against_measurements": "At this dose the method failed its check. With La, Al and Y, mean shifts from the blank were 0.37 V off, where predicting no shift gives 0.29, though the three came out in the measured order. From the stack with no layer, which wasn't the check's zero, they were 0.20 V off. The measured values were interpolated or scaled from other doses, and the other elements and quantities are unchecked at this one. No measured shift was compared for Ag. Measured with Sr alone, in other stacks: the most negative of five caps of unknown dose (Kirsch et al., Applied Physics Letters, 2008), whose shifts were 0.25 to 0.6 V in size (Sivasubramani et al., VLSI Symposium 2007).", "limits": "There is no silicon channel, gate metal or fixed charge, and the layer was put at the interface by hand. The potentials have no explicit long-range electrostatics. PET-MAD's energies favour large dipoles more than r²SCAN's do, so it probably exaggerates differences between layers. The slab's free faces can set its gap. The melt's height is fixed by an assumed volume for each oxide, which the added thickness mostly repeats.", "note": "This is one small glass. Its step scatters from glass to glass by 0.6 to 1.2 V, depending on the layer, so only the mean of many is a prediction. A state's shares are as the DFT code divides it among the atoms, and another division would give other shares.", "zero_of_the_shifts": "The blank only adds HfO₂ to HfO₂, which should shift nothing, yet its vacuum step lies 0.41 ± 0.05 V from that of the stack with no layer, for an unknown cause. So the zero of these shifts is unsure by about that much, and those from the blank were mostly more negative than the measured ones.", "threshold_shift_of_all_cells_V": {"mean": -1.502, "standard_error": 0.084, "cells": 121, "mean_from_the_stack_with_no_layer": -1.075}, "r2SCAN": {"vacuum_step_hafnia_less_silica_eV": 0.325, "slab_gap_eV": 1.823, "highest_filled_state_shares": {"O": 0.6, "Si": 0.0, "Hf": 0.02, "Sr": 0.01, "Ag": 0.36}, "lowest_empty_state_shares": {"O": 0.33, "Si": 0.01, "Hf": 0.01, "Sr": 0.05, "Ag": 0.6}, "threshold_shift_V": -1.683, "largest_force_left_eV_per_angstrom": 0.386, "dopants": {"Ag": {"effective_coordination_number": 2.19, "oxygen_bond_angstrom": 2.171, "share_of_its_oxygens_on_Si": 0.4, "share_of_its_oxygens_on_Hf": 0.5}, "Sr": {"effective_coordination_number": 4.74, "oxygen_bond_angstrom": 2.501, "share_of_its_oxygens_on_Si": 0.38, "share_of_its_oxygens_on_Hf": 0.62}}, "Si_O_Si_bridges": 46, "oxygens_on_one_Si": 5, "O_O_bonds": 0}, "structure_from_the_learned_potentials": {"cell_angstrom": [10.5, 10.5, 30.0], "elements": "O Si O Si O O O Si Si Si Si O O O O O O O Si O O O O O O O O Si Si O O O Si Si Si Si O O O O O Si O Si Si O O Si O O O Si Si Si O O Si O O O O O O O O O O Si Si O O Si O O O O Hf O Hf O Hf O O O O O O O Hf O O O O Hf O Hf Hf Hf Hf Hf O O O O O O O O Hf Hf O O O O O O O O Hf Hf O O Hf O Hf O O Hf O Hf O Hf O O Hf O Hf O Hf Hf O Hf O O Sr O O O O O O Sr Sr Ag Sr Sr Ag Ag Ag O Sr O Ag Ag O", "tags": "111000110111011110001100110111010010110011110001111000000001000001000001122112111111121221121221221122221211112111222112122222222112112122121122111111111111111111111", "positions_angstrom": [[8.272, 5.299, 12.23], [6.662, 5.075, 12.687], [6.739, 2.155, 10.261], [8.991, 2.382, 6.428], [5.299, 9.043, 7.327], [9.316, 6.219, 5.342], [2.579, 1.086, 13.361], [9.617, 1.554, 11.248], [4.609, 7.704, 7.91], [1.9, 4.815, 11.558], [6.768, 2.009, 11.885], [1.802, 10.082, 10.101], [9.418, 9.768, 7.689], [0.637, 2.055, 11.664], [6.931, 5.546, 9.65], [2.588, 6.2, 12.016], [4.354, 5.101, 9.629], [3.86, 3.095, 8.215], [1.38, 1.75, 6.787], [6.755, 5.609, 5.334], [2.556, 3.62, 12.434], [4.933, 7.56, 9.543], [10.026, 8.776, 5.341], [5.055, 3.831, 6.076], [9.196, 3.174, 10.806], [8.993, 0.919, 9.836], [8.08, 2.36, 7.782], [2.265, 7.411, 13.087], [9.447, 4.67, 11.24], [1.504, 8.546, 12.102], [10.437, 7.407, 7.54], [5.884, 0.814, 12.492], [5.292, 5.45, 6.008], [2.692, 6.386, 6.359], [2.604, 0.83, 9.461], [8.342, 5.941, 8.968], [3.592, 8.106, 13.662], [9.57, 5.561, 9.898], [0.071, 2.704, 6.7], [8.96, 0.892, 5.723], [1.999, 4.428, 9.953], [2.184, 2.059, 12.169], [0.327, 4.957, 12.038], [0.665, 9.366, 10.996], [9.948, 10.167, 6.191], [8.339, 5.241, 7.527], [8.464, 3.611, 5.509], [7.646, 1.459, 9.081], [8.332, 1.536, 12.37], [10.161, 10.38, 11.762], [6.401, 3.478, 12.493], [4.161, 2.634, 6.693], [5.199, 0.071, 7.842], [8.218, 5.172, 5.908], [0.951, 0.298, 6.189], [2.693, 2.35, 6.021], [10.4, 7.28, 5.909], [2.547, 5.174, 7.452], [3.906, 0.121, 8.82], [10.332, 8.472, 9.962], [8.208, 7.57, 8.808], [5.4, 6.366, 7.375], [3.919, 6.022, 5.325], [6.625, 0.3, 8.55], [1.715, 1.569, 8.35], [3.06, 1.65, 10.788], [4.995, 1.237, 6.716], [9.597, 8.398, 8.539], [3.162, 4.442, 8.78], [3.12, 7.67, 7.253], [1.366, 6.71, 5.507], [5.493, 6.094, 10.136], [2.917, 6.066, 20.33], [1.808, 9.709, 24.671], [1.809, 6.211, 24.675], [0.176, 2.6, 21.013], [4.115, 4.499, 20.604], [1.806, 2.708, 24.672], [6.582, 9.665, 19.312], [7.44, 3.247, 17.624], [3.954, 0.982, 20.482], [5.422, 6.251, 20.98], [2.859, 2.926, 20.332], [5.343, 4.368, 19.037], [5.35, 2.677, 21.056], [4.213, 4.461, 22.662], [7.918, 5.236, 19.779], [9.462, 4.467, 22.66], [2.958, 7.96, 24.247], [5.32, 9.73, 20.96], [8.078, 9.715, 20.836], [9.466, 7.959, 22.662], [10.362, 8.375, 18.768], [2.955, 0.959, 24.244], [6.734, 0.962, 22.858], [6.718, 4.212, 16.085], [0.372, 9.709, 23.142], [5.623, 6.211, 23.146], [3.851, 7.961, 20.421], [9.338, 8.105, 20.492], [9.459, 0.966, 22.659], [1.488, 4.461, 22.857], [9.499, 9.713, 24.61], [9.497, 2.714, 24.611], [7.865, 0.818, 18.96], [9.501, 6.211, 24.617], [1.642, 2.998, 17.155], [0.011, 0.929, 18.945], [1.466, 9.745, 19.07], [9.464, 4.378, 20.565], [6.738, 4.462, 22.856], [10.344, 6.278, 20.931], [8.15, 2.709, 20.663], [5.236, 7.992, 18.955], [4.209, 0.96, 22.661], [7.06, 6.21, 24.674], [4.25, 9.712, 24.619], [5.387, 2.801, 15.704], [6.66, 2.611, 19.315], [8.204, 0.961, 24.243], [2.631, 8.17, 18.77], [4.25, 6.208, 24.615], [8.209, 7.96, 24.246], [1.493, 7.96, 22.856], [2.955, 4.458, 24.246], [7.056, 2.713, 24.673], [6.74, 7.959, 22.857], [5.619, 2.712, 23.145], [7.059, 9.71, 24.672], [9.221, 0.924, 20.54], [2.664, 0.938, 18.805], [5.621, 9.71, 23.146], [0.146, 9.713, 20.959], [2.816, 9.762, 20.718], [0.37, 2.711, 23.142], [5.357, 1.012, 19.04], [8.207, 4.461, 24.245], [1.484, 0.96, 22.855], [1.288, 2.522, 19.083], [0.372, 6.212, 23.146], [1.264, 10.066, 16.913], [6.41, 6.253, 19.068], [4.215, 7.966, 22.664], [4.246, 2.71, 24.614], [1.233, 6.303, 18.618], [5.682, 6.018, 11.759], [6.371, 5.968, 17.025], [0.126, 4.224, 18.963], [7.758, 7.864, 19.187], [6.582, 5.544, 14.221], [8.668, 4.207, 15.366], [3.965, 9.949, 12.126], [2.884, 1.373, 16.045], [9.709, 9.554, 13.725], [9.158, 9.922, 17.134], [5.834, 7.876, 15.732], [8.652, 2.271, 14.426], [1.294, 8.556, 15.603], [10.321, 3.536, 16.401], [6.629, 9.659, 17.184], [9.282, 6.324, 14.317], [8.25, 8.599, 14.93], [6.163, 1.002, 16.376], [7.069, 10.196, 13.969], [1.164, 6.992, 14.209]]}, "structure_after_r2SCAN": {"cell_angstrom": [10.5, 10.5, 30.0], "elements": "O Si O Si O O O Si Si Si Si O O O O O O O Si O O O O O O O O Si Si O O O Si Si Si Si O O O O O Si O Si Si O O Si O O O Si Si Si O O Si O O O O O O O O O O Si Si O O Si O O O O Hf O Hf O Hf O O O O O O O Hf O O O O Hf O Hf Hf Hf Hf Hf O O O O O O O O Hf Hf O O O O O O O O Hf Hf O O Hf O Hf O O Hf O Hf O Hf O O Hf O Hf O Hf Hf O Hf O O Sr O O O O O O Sr Sr Ag Sr Sr Ag Ag Ag O Sr O Ag Ag O", "tags": "111000110111011110001100110111010010110011110001111000000001000001000001122112111111121221121221221122221211112111222112122222222112112122121122111111111111111111111", "positions_angstrom": [[8.285, 5.19, 12.048], [6.698, 5.059, 12.548], [6.787, 2.235, 10.198], [8.991, 2.382, 6.428], [5.299, 9.043, 7.327], [9.316, 6.219, 5.342], [2.644, 1.057, 13.302], [9.654, 1.539, 11.229], [4.609, 7.704, 7.91], [1.923, 4.797, 11.508], [6.818, 2.054, 11.82], [1.805, 10.101, 10.179], [9.418, 9.768, 7.689], [0.677, 2.034, 11.677], [6.918, 5.537, 9.602], [2.625, 6.208, 11.814], [4.346, 5.121, 9.604], [3.86, 3.095, 8.215], [1.38, 1.75, 6.787], [6.755, 5.609, 5.334], [2.584, 3.63, 12.41], [4.933, 7.578, 9.529], [10.026, 8.776, 5.341], [5.055, 3.831, 6.076], [9.375, 3.129, 10.602], [8.974, 0.862, 9.843], [8.08, 2.36, 7.782], [2.327, 7.349, 12.966], [9.513, 4.605, 11.12], [1.417, 8.484, 12.132], [10.437, 7.407, 7.54], [6.028, 0.76, 12.336], [5.292, 5.45, 6.008], [2.692, 6.386, 6.359], [2.596, 0.825, 9.471], [8.342, 5.941, 8.968], [3.675, 8.071, 13.45], [9.615, 5.566, 9.826], [0.071, 2.704, 6.7], [8.96, 0.892, 5.723], [1.992, 4.365, 9.918], [2.222, 2.064, 12.15], [0.349, 4.948, 11.973], [0.627, 9.376, 11.05], [9.948, 10.167, 6.191], [8.339, 5.241, 7.527], [8.464, 3.611, 5.509], [7.663, 1.451, 9.074], [8.387, 1.74, 12.324], [10.121, 10.394, 11.807], [6.312, 3.492, 12.395], [4.161, 2.634, 6.693], [5.199, 0.071, 7.842], [8.218, 5.172, 5.908], [0.951, 0.298, 6.189], [2.693, 2.35, 6.021], [10.4, 7.28, 5.909], [2.547, 5.174, 7.452], [3.906, 0.121, 8.82], [10.33, 8.508, 9.955], [8.208, 7.57, 8.808], [5.4, 6.366, 7.375], [3.919, 6.022, 5.325], [6.625, 0.3, 8.55], [1.715, 1.569, 8.35], [3.094, 1.677, 10.758], [4.995, 1.237, 6.716], [9.597, 8.398, 8.539], [3.162, 4.442, 8.78], [3.12, 7.67, 7.253], [1.366, 6.71, 5.507], [5.492, 6.108, 10.094], [2.572, 5.941, 19.772], [1.391, 9.578, 24.144], [1.392, 6.081, 24.148], [-0.261, 2.501, 20.503], [3.745, 4.378, 20.093], [1.389, 2.578, 24.144], [6.151, 9.579, 18.751], [7.378, 3.538, 17.515], [3.558, 0.849, 19.985], [5.014, 6.137, 20.483], [2.473, 2.812, 19.843], [5.053, 4.302, 18.579], [4.96, 2.523, 20.51], [3.796, 4.331, 22.134], [7.69, 5.755, 19.704], [9.045, 4.336, 22.133], [2.541, 7.829, 23.72], [4.907, 9.644, 20.409], [7.658, 9.544, 20.238], [9.049, 7.828, 22.135], [10.004, 8.13, 18.315], [2.538, 0.829, 23.717], [6.316, 0.831, 22.331], [6.771, 4.234, 15.784], [-0.045, 9.579, 22.615], [5.206, 6.08, 22.619], [3.454, 7.836, 19.928], [8.845, 7.813, 19.942], [9.042, 0.835, 22.132], [1.071, 4.331, 22.33], [9.082, 9.583, 24.083], [9.08, 2.583, 24.084], [7.412, 0.754, 18.44], [9.084, 6.08, 24.09], [1.527, 2.963, 16.838], [-0.414, 0.789, 18.472], [1.002, 9.601, 18.743], [9.028, 4.317, 20.04], [6.32, 4.332, 22.328], [10.109, 6.106, 20.446], [7.711, 2.658, 20.166], [4.858, 7.857, 18.483], [3.792, 0.83, 22.134], [6.643, 6.08, 24.147], [3.833, 9.581, 24.092], [5.524, 2.812, 15.342], [6.257, 2.506, 18.811], [7.787, 0.831, 23.716], [2.237, 8.106, 18.27], [3.833, 6.078, 24.088], [7.792, 7.83, 23.718], [1.076, 7.83, 22.328], [2.538, 4.328, 23.718], [6.639, 2.582, 24.145], [6.323, 7.829, 22.33], [5.202, 2.582, 22.618], [6.642, 9.579, 24.145], [8.776, 0.788, 20.039], [2.193, 0.767, 18.411], [5.204, 9.579, 22.619], [-0.295, 9.564, 20.455], [2.394, 9.606, 20.295], [-0.047, 2.581, 22.615], [4.873, 0.919, 18.428], [7.79, 4.331, 23.718], [1.067, 0.83, 22.328], [0.861, 2.408, 18.668], [-0.045, 6.081, 22.618], [0.808, 10.052, 16.372], [6.082, 6.223, 18.631], [3.798, 7.836, 22.137], [3.829, 2.58, 24.087], [0.912, 6.13, 18.128], [5.703, 6.057, 11.696], [6.121, 5.94, 16.633], [-0.289, 4.109, 18.475], [7.38, 7.887, 18.428], [6.648, 5.623, 14.034], [8.637, 4.141, 14.944], [4.053, 9.99, 12.041], [2.784, 1.206, 15.983], [10.277, 10.164, 14.154], [8.738, 9.521, 16.753], [5.643, 7.704, 15.139], [8.462, 1.835, 14.67], [1.305, 8.304, 15.481], [10.307, 3.469, 15.884], [6.209, 9.542, 16.596], [9.426, 6.31, 14.024], [8.46, 8.496, 14.469], [6.065, 0.925, 15.815], [7.393, 9.949, 13.454], [1.398, 6.722, 14.125]]}, "run_times": ["melt and quench of 2 cells with the learned potential PET-MAD, 64 runs (165 atoms): 2,866 to 7,043 s each on 4 vCPUs (AMD EPYC, Intel Xeon).", "r²SCAN relaxation, 124 runs (165 atoms): 115 to 1,288 s each on 16 vCPUs (AMD EPYC, Intel Xeon).", "HSE06 single point, 4 runs (165 atoms): 513 to 999 s each on 16 vCPUs (AMD EPYC, Intel Xeon)."]}